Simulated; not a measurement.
{"formula": "BaTaF7", "space_group": "Pa-3", "property": "point defect", "of": {"defect": "Y on Ba's site", "site": ["Ba", "4b", 0.5, 0.5, 0.5]}, "method": {"name": "HSE06 supercell at one k-point, with the atoms held where r²SCAN left them after a search in PBEsol, and corrected for its size", "program": "VASP 6.6.1, with our DFT code for the band gap and the permittivities, and pydefect 0.10.1 for the correction"}, "notes": ["Only the nearest neighbours are listed, so longer bonds may be left out.", "The remaining notes are on the crystal's structure and ground state.", "The gap of a halide in r²SCAN is typically 25 to 35% too narrow, by our tests."], "caution": "Some of these results are doubtful; see the notes after them.", "structure": {"cell": {"a": 9.908}, "sites": [["Ba", "4a", 0, 0, 0], ["Ba", "4b", 0.5, 0.5, 0.5], ["Ta", "8c", 0.2234, 0.2234, 0.2234], ["F", "8c", 0.3358, 0.3358, 0.3358], ["F", "24d", 0.0529, 0.1178, 0.2561], ["F", "24d", 0.1008, 0.1348, 0.7747]], "relaxed_in": "r²SCAN", "starting_structure": "a calculated one from the Materials Project"}, "values": {"host_band_gap_eV": 8.06, "stable_charges": [1, 0], "further_charges_may_be_stable": true, "transition_levels": [{"charges": "+1/0", "above_valence_band_eV": 7.31, "below_conduction_band_eV": 0.75}]}, "ground_state": {"method": "r²SCAN", "program": "our DFT code", "energy_above_hull_meV_per_atom": 0, "magnetic_order": "none"}, "notes_on_the_results": {"notes": ["Charges from +1 to −1 were calculated, in a supercell of 72 atoms whose images lie 9.9 Å apart. There, at one mean-value k-point, away from Γ, VASP relaxed eleven defect structures with PBEsol, and then, with r²SCAN, the best at each charge that the defect held. A relaxation stops, often at its first step in the second functional, once it is predicted to gain under 4 meV more in the first or 8 meV in the second, and that gain is counted. One that runs out of steps may have up to 50 meV left. The size correction (after Kumagai and Oba) uses a static permittivity of 10.0. Of two sites it is on the one that is lowest at a charge of +1, by 0.42 eV in PBEsol. Its other charges were started only there, and on another site its levels may differ.", "VASP then ran HSE06 on two of the defect's structures and on the perfect cell, with the atoms held. Those are the states that were stable in r²SCAN or might become so, and the hybrid hasn't tested any other charge. The valence-band top is the perfect cell's highest level, moved by r²SCAN's step from its k-point to the true top, and the gap of 8.1 eV is HSE06's by our DFT code. These values leave out spin–orbit coupling, which narrows the ground state's gap by 0.06 eV.", "As the Fermi level rises through the gap, the defect's charge goes from +1 to 0. (+1/0) lies 7.31 eV above the valence-band top and 0.75 eV below the conduction-band bottom. No negative state was found to be stable in the gap (but no starting structure put a second electron into the first one's distortion).", "Counting from the valence-band top, the study from r²SCAN's energies, in the same gap, has (+1/0) at 6.26 eV. That study's energy at a charge of 0 isn't plain r²SCAN's, whose self-interaction tends to spread a carrier. The trapped electron's energy is taken from its orbital, as calculated in the same structure without that carrier.", "At a charge of +1, it has 10 F at 2.27 to 3.09 Å, where Ba had 14 F at 2.73 to 3.19 Å (of which 4 F are now 3.28 to 3.56 Å away), and lies 0.4 Å off the site. At a charge of 0, with one unpaired electron and 92% of the atoms' spin on one Ta, it has 10 F at 2.14 to 3.04 Å, where Ba had 14 F at 2.73 to 3.19 Å (of which 4 F are now 3.36 to 3.62 Å away), and lies 0.5 Å off the site.", "With self-interaction taken out, the study in r²SCAN traps an electron 1.80 eV from the conduction-band bottom, at a charge of 0. Methods can differ by half an eV or more on such a carrier, even on one structure.", "At a charge of −1 the extra electrons spread widely from each of the search's usual starting structures that settled in PBEsol, whose conduction band lies too low. A DX centre isn't ruled out.", "HSE06 often makes so wide a gap too narrow, by a few tenths of an eV or, in the widest, by over 2 eV, so levels may lie further from one edge or both than is given, and one just inside the true gap may be missed.", "The remaining notes are on the crystal's structure and ground state.", "Learned potentials relaxed some other structures of this formula and put them higher, and DFT didn't calculate them, so one may still be lower."], "on_the_method": {"known_error": "Twenty donors' levels were 0.13 eV from measured ones on average, but the eight deeper than 0.1 eV were 0.3 off and the worst 1.2."}}, "run_times": {"this_property": ["Our DFT code, r²SCAN single point (72 atoms, 3×3×3 k-mesh): 11 s on 16 vCPUs (AMD EPYC).", "Our DFT code, HSE06 single point with band energies (72 atoms, 2×2×2 k-mesh, bands at 2 k-points): 5.7 min on 32 vCPUs (AMD EPYC).", "Our DFT code, r²SCAN single point with band energies (72 atoms, 3×3×3 k-mesh, bands at 4 k-points): 15 s on 16 vCPUs (AMD EPYC).", "Our DFT code, r²SCAN DFPT Γ-point phonons, permittivity and Born charges with their ground state (72 atoms, 3×3×3 k-mesh, further k-points of its own for the field's response): 5.8 min on 16 vCPUs (AMD EPYC).", "pydefect, finite-size charge corrections, 17 runs: 2 to 5 s each on 4 vCPUs (Intel Xeon), summing to 46 s.", "Its runs, timed or not, include those on the perfect crystal, and the semilocal search for the defect's structures."]}}